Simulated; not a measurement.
{"formula": "Mg4Sb2O9", "space_group": "P-1", "property": "effective masses", "method": {"name": "r²SCAN without spin–orbit coupling or phonons, as the bare bands' conductivity masses, averaged over each edge's carriers at 300 K", "program": "The DFT code and BoltzTraP2 26.3.1", "known_error": "We have no test on bands as narrow as its holes', whose masses depend strongly on the functional, and whose real carriers often hop as small polarons, while in our tests the electrons' masses of 12 semiconductors were 8% off HSE06's."}, "notes": ["A carrier's mass is the harmonic mean over directions.", "The distance to the next band is the least at one k-point, among the states within 0.1 eV of the edge.", "A density-of-states mass gives the effective density of states at 300 K, and can lie under the conductivity mass where a band isn't parabolic.", "Coordinates of k are in the reciprocal axes of the conventional cell.", "The remaining notes are on the crystal's structure and ground state.", "The gap in r²SCAN is typically 20 to 30% too narrow, by our tests."], "structure": {"cell": {"a": 5.179, "b": 5.568, "c": 11.711, "alpha": 98.15, "beta": 102.75, "gamma": 90.71}, "sites": [["Mg", "2i", 0.0365, 0.3438, 0.0966], ["Mg", "2i", 0.1178, 0.8306, 0.2298], ["Mg", "2i", 0.2753, 0.0156, 0.5792], ["Mg", "2i", 0.3863, 0.6708, 0.7673], ["Sb", "2i", 0.2143, 0.5306, 0.4267], ["Sb", "2i", 0.4427, 0.1502, 0.8937], ["O", "2i", 0.0749, 0.8485, 0.4037], ["O", "2i", 0.127, 0.9188, 0.8345], ["O", "2i", 0.139, 0.6353, 0.596], ["O", "2i", 0.2089, 0.6817, 0.0672], ["O", "2i", 0.2241, 0.4059, 0.8336], ["O", "2i", 0.2813, 0.477, 0.272], ["O", "2i", 0.3778, 0.1728, 0.058], ["O", "2i", 0.4362, 0.2712, 0.4974], ["O", "2i", 0.4843, 0.9827, 0.2634]], "relaxed_in": "r²SCAN", "starting_structure": "a calculated one from the Materials Project"}, "values": {"electron_mass_mₑ": 0.45, "electron_masses_by_direction_mₑ": {"at 11° from a": 0.42, "at 17° from b": 0.44, "at 16° from the normal to the ab plane": 0.49}, "electron_density_of_states_mass_mₑ": 0.43, "effective_density_of_conduction_states_at_300_K_per_cm3": 7.1e+18, "conduction_bottom_at": "Γ", "distance_to_the_next_conduction_band_eV": 1.41, "hole_mass_mₑ": 13, "hole_masses_by_direction_mₑ": {"at 9° from b": 7.4, "at 9° from a": 14, "at 4° from the normal to the ab plane": 45}, "hole_density_of_states_mass_mₑ": 12, "effective_density_of_valence_states_at_300_K_per_cm3": 1e+21, "valence_top_at": "near k = (0.31, 0.01, −0.56)", "distance_to_the_next_valence_band_eV": 0.02}, "ground_state": {"method": "r²SCAN", "program": "dft", "energy_above_hull_meV_per_atom": 15, "magnetic_order": "none"}, "notes_on_the_results": {"notes": ["The remaining notes are on the crystal's structure and ground state.", "The crystal lies 15 meV per atom above another structure of this formula, one from Alexandria in space group P-3c1."]}, "run_times": {"this_property": ["r²SCAN single point with band energies, 6 runs (30 atoms, 32 k-points): from 7 s (bands at 1 k-point) to 79 s (bands at 320 k-points) on 16 vCPUs (AMD EPYC), summing to 3.4 min.", "BoltzTraP2, band interpolation and Boltzmann transport (30 atoms, 8 bands, 590 irreducible k-points): 7 s on 4 vCPUs (Intel Xeon).", "Together these used 55 vCPU-minutes."]}}